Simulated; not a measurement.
{"formula": "BaMg2GeSi", "space_group": "I4mm", "property": "plasma frequency and Fermi velocity", "method": {"name": "r²SCAN", "program": "The DFT code and BoltzTraP2 26.3.1", "known_error": "In our tests on 28 metals, its plasma frequencies missed the measured ones by 13% in the median and were mostly too high, most of all in the magnets Fe and FeSn, at 1.7 and 2.6 times the measured."}, "notes": ["BoltzTraP2 interpolated the bands from 990 irreducible k-points. The sums over the Fermi surface are at 300 K, without spin–orbit coupling. The plasma frequency is Drude's, unscreened. All electrons are taken to have one mean free path λ, which isn't calculated. Correlations that make electrons heavier are left out."], "values": {"plasma_frequency_eV": 1.9, "rms_fermi_velocity_1e5_m_per_s": 4.62, "resistivity_times_mean_free_path_1e-16_ohm_m2": 65.3, "lowest_plasma_frequency_eV": 1.77, "highest_plasma_frequency_eV": 1.97, "resistivity_times_mean_free_path_along_best_axis_1e-16_ohm_m2": 63.3, "resistivity_times_mean_free_path_along_worst_axis_1e-16_ohm_m2": 69.9}, "structure": {"cell": {"a": 4.661, "c": 11.166}, "sites": [["Ba", "2a", 0, 0, 0], ["Mg", "4b", 0, 0.5, 0.2495], ["Ge", "2a", 0, 0, 0.3868], ["Si", "2a", 0, 0, 0.6151]], "relaxed_in": "r²SCAN", "starting_structure": "a calculated one from the Open Quantum Materials Database"}, "ground_state": {"method": "r²SCAN", "program": "dft", "energy_above_hull_meV_per_atom": 3, "magnetic_order": "none"}, "notes_on_the_results": {"notes": ["The plasma frequency is 1.97 eV in the ab plane and 1.77 along c, with a root mean square of 1.90. On their own k-mesh, these sums have 0.16 states per eV and atom at the Fermi level.", "The resistivity times λ is 63.3 × 10⁻¹⁶ Ω m² in the ab plane and 69.9 along c, with a harmonic mean of 65.3."]}, "run_times": {"this_property": ["r²SCAN single point with band energies, 5 runs (5 atoms, 400 k-points): from 16 s (bands at 66 k-points) to 41 s (bands at 320 k-points) on 4 vCPUs (AMD EPYC), summing to 2.3 min.", "r²SCAN single point with band energies, 2 runs (5 atoms, 400 k-points): 17 s (bands at 990 k-points) and 23 s (bands at 399 k-points) on 16 vCPUs (AMD EPYC).", "BoltzTraP2, band interpolation and Boltzmann transport, 4 runs (5 atoms, 4 bands): from 3 s (66 irreducible k-points) to 12 s (990 irreducible k-points) on 4 vCPUs (Intel Xeon), summing to 24 s.", "Together these used 22 vCPU-minutes."]}}